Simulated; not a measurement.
{"formula": "Nb2Al", "space_group": "P4_2/mnm", "property": "vacancy", "of": {"defect": "Al vacancy", "site": ["Al", "2a", 0, 0, 0], "charge": 0}, "method": {"name": "r²SCAN supercell, relaxed in a fixed cell", "program": "dft", "known_error": "In 25 pure metals the vacancy's energy was 0.3 eV from the measured one on average and up to 1.1 eV off; no alloy or metallic compound was checked, and of magnetic compounds only two oxides, whose O vacancies were 0.3 and 0.9 eV too high."}, "notes": ["It is in a supercell of 60 atoms that repeats every 10.3 Å.", "In the compound the chemical potential of Al is at most its element's, and wherever it is lower, the vacancy costs less by as much.", "An element's sites are numbered in the order in which the structure lists them."], "values": {"formation_energy_with_its_atom_put_in_its_element_eV": 3.59, "the_same_with_no_atom_moved_eV": 3.72, "element_as": "fcc Al (space group Fm-3m)", "change_of_net_moment_muB": 0.0}, "structure": {"cell": {"a": 9.968, "c": 5.16}, "sites": [["Nb", "4f", 0.3961, 0.3961, 0], ["Nb", "8i", 0.1273, 0.465, 0], ["Nb", "8j", 0.1814, 0.1814, 0.2528], ["Al", "2a", 0, 0, 0], ["Al", "8i", 0.0669, 0.739, 0]], "relaxed_in": "r²SCAN", "starting_structure": "a calculated one from the Materials Project"}, "ground_state": {"method": "r²SCAN", "program": "dft", "energy_above_hull_meV_per_atom": 0, "magnetic_order": "none"}, "notes_on_the_results": {"notes": ["Of the sites that DFT relaxed, the cheapest is Al1.", "Relaxing moves the nearest atoms: 4 Al by 0.09 Å inwards on average; 8 Nb by 0.02 Å outwards on average.", "A learned potential (PET-OMat) gave DFT its first guesses, and found no other low minimum by pushing the atoms around this vacancy. Also relaxed: Al2, 0.45 eV higher (its largest move is Al's 0.10 Å). That comparison is only on the relaxation's coarser k-points."]}, "run_times": {"this_property": ["The learned potential PET-OMat, relaxations of a supercell with a vacancy (59 atoms, 2 defect positions): 27 s on 16 vCPUs (AMD EPYC).", "r²SCAN relaxation in a fixed cell, 3 runs (3×3×3 k-mesh): from 31 s (59 atoms, 5 steps) to 67 s (59 atoms, 4 steps) on 16 vCPUs (AMD EPYC), summing to 2.2 min.", "r²SCAN single point, 8 runs: from 18 s (59 atoms, 3×3×3 k-mesh) to 1.7 min (59 atoms, 3×3×3 k-mesh, spin-polarised) on 16 vCPUs (AMD EPYC), summing to 7.5 min.", "r²SCAN single point (30 atoms, 54 k-points): 18 s on 4 vCPUs (AMD EPYC).", "Together these used 2.7 vCPU-hours.", "Its runs, timed or not, include those on the perfect crystal, but not any shared ones behind its element's energy."]}}